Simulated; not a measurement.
{"formula": "CoNiSi", "space_group": "Pnma", "property": "vacancy", "of": {"defect": "Ni vacancy", "charge": 0}, "method": {"name": "r²SCAN supercell, relaxed in a fixed cell", "program": "dft", "known_error": "In 25 pure metals the vacancy's energy was 0.3 eV from the measured one on average and up to 1.1 eV off; no alloy or metallic compound was checked, and of magnetic compounds only two oxides, whose O vacancies were 0.3 and 0.9 eV too high."}, "notes": ["It is in an antiferromagnetic supercell of 96 atoms that repeats every 9.3 Å.", "In the compound the chemical potential of Ni is at most its element's, and wherever it is lower, the vacancy costs less by as much.", "The remaining notes are on the crystal's structure and ground state.", "r²SCAN puts the magnetic metals Cr, Fe and Co too low in energy beside many of their compounds, so one that has been made can seem unstable, most of all where that element is among its competing phases.", "r²SCAN can give a metal moments that are too large, or that the real one lacks, and can choose the wrong order."], "caution": "The crystal's structure or ground state is in some doubt; see the notes after the results.", "structure": {"cell": {"a": 4.907, "b": 3.7, "c": 7.031}, "sites": [["Co", "4c", 0.0405, 0.25, 0.2119], ["Ni", "4c", 0.1727, 0.25, 0.561], ["Si", "4c", 0.2077, 0.25, 0.8875]], "relaxed_in": "r²SCAN", "starting_structure": "a calculated one from the Materials Project"}, "values": {"formation_energy_with_its_atom_put_in_its_element_eV": 1.36, "the_same_with_no_atom_moved_eV": 1.63, "element_as": "ferromagnetic fcc Ni (space group Fm-3m)", "change_of_net_moment_muB": 0.2}, "ground_state": {"method": "r²SCAN", "program": "dft", "energy_above_hull_meV_per_atom": 6, "magnetic_order": "antiferromagnetic", "kind_of_order_is_decided_in_this_method": false}, "notes_on_the_results": {"notes": ["Relaxing moves the nearest atoms: 5 Si by 0.01 to 0.23 Å inwards; 6 Co by between 0.12 Å inwards and 0.02 Å outwards; 2 Ni by 0.04 Å outwards.", "A learned potential (PET-OMat) gave DFT its first guess, and found no other low minimum by pushing the atoms around this vacancy.", "The remaining notes are on the crystal's structure and ground state.", "The magnetic order is undecided, since the lowest states are too close to rank with confidence."]}, "run_times": {"this_property": ["The learned potential PET-OMat, relaxations of a supercell with a vacancy (95 atoms, 1 defect position): 35 s on 16 vCPUs (AMD EPYC).", "r²SCAN relaxation in a fixed cell, 2 runs (15 k-points, spin-polarised, 4 steps): 3.6 min (95 atoms) and 4.0 min (96 atoms) on 16 vCPUs (Intel Xeon).", "r²SCAN single point (24 atoms, 576 k-points, spin-polarised): 51 s on 16 vCPUs (AMD EPYC).", "r²SCAN single point (24 atoms, 60 k-points, spin-polarised): 24 s on 4 vCPUs (Intel Xeon 6975P-C).", "r²SCAN single point (95 atoms, 15 k-points, spin-polarised): 7 s on one H100 GPU.", "r²SCAN single point (95 atoms, 144 k-points, spin-polarised): 16 min on 32 vCPUs (Intel Xeon).", "Together these used 11 vCPU-hours and 7 s of an H100.", "Its runs, timed or not, include those on the perfect crystal, but not any shared ones behind its element's energy."]}}